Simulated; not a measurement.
{"subject": "Segregation of Si in place of Ni to the (110) twin boundary of NiSi (MnP type)", "series": ["Guests in place of Ni at the (110) twin boundary of NiSi (MnP type), in which the guest changes", "Si in place of Ni at the grain boundaries of NiSi (MnP type), in which the boundary changes"], "method": "Plane-wave PAW r²SCAN, at a cutoff of 480 eV, with no spin–orbit coupling, zero-point energy or entropy. The periodic cell has 144 sites and one guest for every 0.68 nm² of the boundary, 8.3 Å from its images. Its size is fixed, and its second boundary, whose atoms are held, is 12.5 Å away. The learned potential PET-MAD proposed forms at the boundary from 42 starts. r²SCAN relaxed 5 of those forms, mostly the likeliest to be lowest. The perfect crystal, in a cell of 96 sites, was searched likewise. A guest beside a vacancy wasn't tried, and a large one may lie lower there. Relaxations ran to 0.015 eV/Å, looser than the program's default, on 6 k-points with a Gaussian smearing of 0.25 eV. Each energy is a single point on 36 k-points, at a smearing of 0.15 eV, with a search for lower electronic states, extrapolated to no smearing. In those the program solves a few k-points and interpolates to the rest, which isn't its default, and the search's trials take a coarser mesh. The other cells' meshes are about as dense. The other methods are such single points on r²SCAN's lowest structures, scaled to their own volume of NiSi: PBEsol (360 eV, lengths × 0.9978) and RPBE (360 eV, lengths × 1.0162). Neighbours are an element's atoms up to 1.25 times as far as its nearest. A segregation energy is a form's energy less that of the guest's lowest form in the perfect crystal, so a negative one means that the boundary binds it. Whether the guest would dissolve or precipitate isn't tested.", "known_errors": "In our tests on 6 cases in conducting compounds, twice the area moved the lowest segregation energy by 0.03 eV on average (3% of the mean size, and at most 0.05 eV), and the change in the work of separation by 0.02 eV on average (2% of the mean size, and at most 0.03 eV). Harder searches on other potentials found a form over 0.05 eV lower, in the bulk or at the boundary, in 1 of 20 random cases, and on the faces in 1 of 20. The wider cells were of NiAl, RuAl and TiN, the searches were in those, ZrN and TaN, and neither had a silicide or an antisite.", "lab_check": "Too few measurements could be compared to pass or fail our segregation energies in conducting compounds. Against the only one, a loosely measured free energy in NiAl, r²SCAN bound the guest too strongly, by 438% of the measured size.", "clean_boundary": {"method": "r²SCAN", "crystal": "MnP type", "disorientation_deg": 66.63, "energy_J_m2": 0.647, "excess_volume_A": -0.05, "work_of_separation_J_m2": 3.24, "roomiest_hole_radius_A": 1.94, "roomiest_hole_radius_in_the_bulk_A": 1.93, "repeat_in_coincidence_cells": 1, "found_by": "A search of 999 trials on interatomic potentials, ranked by the learned PET-MAD, varied the grains' slide, the boundary's number of atoms and its repeat, at the crystal's composition. r²SCAN relaxed the lowest candidates, and this is the lowest of those that ended soundly, or the simplest that ties with it."}, "in_the_perfect_crystal": [{"form": "in place of Ni", "r²SCAN": {"site_without_the_guest": {"neighbours": "6 Si at a mean 2.34 Å and 4 Ni at a mean 2.67 Å", "Voronoi_volume_A3": 11.5}, "guest_to_neighbours_A": {"Si": [2.39, 2.39, 2.4, 2.49, 2.53, 2.53], "Ni": [2.51, 2.58, 2.72, 2.73]}, "guest_Voronoi_volume_A3": 12.6, "largest_move_of_the_host_A": 0.18, "guest_Bader_charge_e": 0.16}}], "at_the_boundary": [{"form": "in place of Ni, 1.3 Å from the plane (the roomiest site)", "such_places_per_nm2": 5.88, "r²SCAN": {"site_without_the_guest": {"neighbours": "6 Si at a mean 2.39 Å and 5 Ni at a mean 2.69 Å", "Voronoi_volume_A3": 11.8}, "guest_to_neighbours_A": {"Ni": [2.41, 2.52, 2.57, 2.6, 2.9], "Si": [2.43, 2.43, 2.46, 2.49, 2.69, 2.77]}, "guest_Voronoi_volume_A3": 12.5, "largest_move_of_the_host_A": 0.33, "guest_Bader_charge_e": 0.04, "segregation_energy_eV": -0.44}}, {"form": "in place of Ni, 1.3 Å from the plane", "such_places_per_nm2": 5.88, "r²SCAN": {"site_without_the_guest": {"neighbours": "6 Si at a mean 2.38 Å and 5 Ni at a mean 2.66 Å", "Voronoi_volume_A3": 11.4}, "guest_to_neighbours_A": {"Si": [2.38, 2.42, 2.44, 2.52, 2.56, 2.73], "Ni": [2.48, 2.51, 2.58, 2.61, 2.85]}, "guest_Voronoi_volume_A3": 12.2, "largest_move_of_the_host_A": 0.18, "guest_Bader_charge_e": 0.16, "segregation_energy_eV": -0.29}}, {"form": "in place of Ni, 2.9 Å from the plane", "such_places_per_nm2": 5.88, "r²SCAN": {"site_without_the_guest": {"neighbours": "6 Si at a mean 2.34 Å and 5 Ni at a mean 2.79 Å", "Voronoi_volume_A3": 11.5}, "guest_to_neighbours_A": {"Si": [2.35, 2.4, 2.42, 2.45, 2.47, 2.56], "Ni": [2.42, 2.62, 2.75, 2.9]}, "guest_Voronoi_volume_A3": 12.6, "largest_move_of_the_host_A": 0.24, "guest_Bader_charge_e": 0.13, "segregation_energy_eV": -0.29}}, {"form": "in place of Ni, 2.7 Å from the plane", "such_places_per_nm2": 5.88, "r²SCAN": {"site_without_the_guest": {"neighbours": "6 Si at a mean 2.34 Å and 5 Ni at a mean 2.81 Å", "Voronoi_volume_A3": 11.6}, "guest_to_neighbours_A": {"Si": [2.37, 2.37, 2.37, 2.5, 2.51, 2.64], "Ni": [2.45, 2.58, 2.77, 2.99]}, "guest_Voronoi_volume_A3": 12.8, "largest_move_of_the_host_A": 0.21, "guest_Bader_charge_e": 0.17, "segregation_energy_eV": -0.2}}, {"form": "in place of Ni, on the plane (the tightest site)", "such_places_per_nm2": 5.88, "r²SCAN": {"site_without_the_guest": {"neighbours": "6 Si at a mean 2.32 Å and 5 Ni at a mean 2.78 Å", "Voronoi_volume_A3": 11.2}, "guest_to_neighbours_A": {"Si": [2.4, 2.42, 2.44, 2.49, 2.54, 2.56], "Ni": [2.44, 2.52, 2.62, 2.76]}, "guest_Voronoi_volume_A3": 12.4, "largest_move_of_the_host_A": 0.23, "guest_Bader_charge_e": 0.09, "segregation_energy_eV": -0.16}}], "lowest_form": {"segregation_energy_eV": {"r²SCAN": -0.44, "PBEsol": -0.45, "RPBE": -0.41}, "agreement": "The methods agree on the sign. In r²SCAN, PBEsol and RPBE the boundary binds the guest. They span 0.04 eV, or 9% of the largest."}, "cohesion": {"method": "The cell is parted at a cut whose work is within 3% of the least that was found for the clean boundary, by 13 Å of vacuum, with a dipole correction, and relaxed. The change in the work of separation is the guest's energy on the faces less that in its lowest form at the boundary (Rice and Wang's measure), so a positive one strengthens it and a negative one embrittles it. This is ideal brittle parting, with no plasticity, and it matters only as far as the guest gathers there. r²SCAN relaxed 4 of the potential's forms on the faces.", "lab_check": "Too few measurements could be compared to pass or fail our changes to cohesion in conducting compounds. r²SCAN had the right sign for 0 of 2 guests that mechanical tests find to strengthen NiAl's boundaries, or for 2 of 2 with the guest left where the cut finds it. No other compound was checked.", "doubts": ["Some of these results are doubtful; see the notes after them."], "with_the_guest_in_its_lowest_form_on_or_just_under_either_face": {"form": "in the outermost plane of a face that ends in Ni and Si, with one Ni site left empty 2.6 Å away", "r²SCAN": {"site_without_the_guest": {"neighbours": "4 Si at a mean 2.18 Å and 3 Ni at a mean 2.75 Å"}, "guest_off_that_site_A": 2.57, "guest_to_neighbours_A": {"Ni": [2.26, 2.37, 2.63], "Si": [2.38, 2.48, 2.49]}, "largest_move_of_the_host_A": 0.37, "guest_Bader_charge_e": 0.24, "change_in_work_function_eV": -0.12, "segregation_energy_eV": -2.72}, "change_in_work_of_separation_eV_per_guest": {"r²SCAN": -2.28, "PBEsol": -2.31, "RPBE": -1.91}, "at_this_coverage": {"r²SCAN": {"J_m2": -0.54, "percent_of_the_clean_work": -16.6}}, "agreement": "The methods agree on the sign. In r²SCAN, PBEsol and RPBE it lowers the work of separation of the boundary. They span 0.40 eV, or 17% of the largest."}, "with_the_guest_left_where_that_cut_finds_it": {"form": "in place of Ni, 0.4 Å beneath the outermost plane of a face that ends in Ni and Si, though open to the vacuum", "r²SCAN": {"site_without_the_guest": {"neighbours": "4 Si at a mean 2.18 Å and 3 Ni at a mean 2.67 Å"}, "guest_off_that_site_A": 0.36, "guest_to_neighbours_A": {"Si": [2.41, 2.41, 2.43, 2.64], "Ni": [2.44, 2.57]}, "largest_move_of_the_host_A": 0.93, "guest_Bader_charge_e": 0.0, "change_in_work_function_eV": -0.04, "segregation_energy_eV": -2.29}, "change_in_work_of_separation_eV_per_guest": {"r²SCAN": -1.85, "PBEsol": -1.83, "RPBE": -1.59}, "at_this_coverage": {"r²SCAN": {"J_m2": -0.44, "percent_of_the_clean_work": -13.4}}, "agreement": "The methods agree on the sign. In r²SCAN, PBEsol and RPBE it lowers the work of this parting, which isn't the easiest. They span 0.26 eV, or 14% of the largest."}, "notes_on_the_results": {"doubts": ["So its faces are metastable, and the value of a guest that disturbs them is unsure by up to about 0.3 eV."]}}, "structure": {"about": "The lowest form at the boundary, relaxed in r²SCAN, in Å, from the guest outwards. The boundary is normal to z.", "cell": [[5.569, 6.108, 0.0], [-5.569, 6.108, 0.0], [0.0, 0.0, 25.082]], "atoms": "Si 0.00 0.00 0.00; Ni -2.02 -0.75 1.09; Si 1.36 1.69 -1.09; Si -1.58 1.60 0.93; Si -0.60 -2.38 0.19; Si 2.23 -0.79 -0.76; Ni 0.00 0.00 2.52; Ni 0.65 2.18 1.20; Ni -1.98 0.87 -1.45; Si -0.58 -0.53 -2.57; Si 1.38 -1.72 1.68; Ni 0.72 -2.21 -1.73; Si 2.15 0.72 2.21; Ni 0.05 1.70 -2.99; Si -3.39 -0.78 -0.75; Ni 3.47 -0.82 1.17; Si -0.62 3.83 0.18; Si -1.47 -2.96 -2.09; Si -0.57 2.25 3.17; Ni 3.52 0.94 -1.54; Si -1.51 -1.47 3.41; Si -1.49 3.13 -2.10; Ni 2.76 -2.98 -0.19; Ni -2.77 -2.99 -0.13; Si -3.44 0.68 2.22; Ni 0.71 -3.91 1.23; Ni -2.75 -1.26 -2.98; Si 2.25 0.99 -3.48; Ni 2.81 -1.25 -2.99; Ni 0.71 3.90 -1.71; Si 4.12 1.39 0.82; Ni 0.74 -0.41 -4.44; Ni 0.73 -2.16 3.95; Ni -2.08 0.80 4.10; Si 1.29 0.06 4.49; Ni -2.75 2.87 2.56; Ni 2.82 2.88 2.53; Si 1.30 -4.49 -1.05; Si -3.31 1.00 -3.43; Si 1.38 4.41 1.61; Si 1.32 -2.69 -3.93; Si -0.59 -3.85 3.14; Si -1.48 -1.14 -4.91; Ni 0.06 -4.39 -3.02; Si 1.31 3.42 -3.92; Ni 3.49 0.81 4.09; Si -0.54 1.31 -5.28; Ni -2.05 2.69 -4.34; Si 4.06 -1.47 3.44; Si 5.00 -0.48 -2.46; Ni 0.73 3.95 3.94; Ni 0.03 1.78 5.38; Ni -2.05 -3.41 -4.35; Si 2.22 2.54 4.86; Ni 0.04 6.00 -0.13; Ni -2.74 -1.35 5.40; Si -4.29 0.06 4.49; Si -0.56 -2.06 5.86; Ni 2.82 -1.34 5.41; Ni 0.05 -2.54 -5.83; Ni -2.74 0.59 -5.77; Si 2.22 -3.58 4.88; Ni 2.84 0.58 -5.78; Si 4.09 -1.14 -4.89; Si -1.48 0.36 6.31; Ni -4.84 -0.41 -4.38; Ni -0.01 6.10 2.54; Ni 0.72 -0.37 6.75; Ni 0.04 3.58 -5.82; Ni 0.03 -4.32 5.38; Si 1.34 -0.84 -6.72; Si -0.56 4.04 5.86; Si -0.53 -4.81 -5.28; Si 2.24 2.84 -6.26; Ni 0.73 1.41 -7.18; Si 2.25 -3.27 -6.26; Si 4.09 0.36 6.31; Ni -2.07 2.63 6.80; Ni -2.06 -1.56 -7.15; Si 1.30 1.91 7.29; Si -1.47 0.66 -7.72; Ni -2.07 -3.48 6.79; Si -4.24 -0.83 -6.69; Ni 3.52 -1.56 -7.16; Si 2.24 -1.76 7.67; Ni -4.85 -0.37 6.74; Si 1.30 -4.20 7.29; Ni 0.04 -2.48 8.16; Si -3.33 -1.76 7.67; Ni 0.73 -4.69 -7.19; Si -0.52 -2.98 -8.08; Ni 0.04 -0.75 -8.62; Si -0.55 -0.22 8.66; Ni -2.75 0.51 8.22; Si -0.52 3.13 -8.08; Ni 2.82 0.51 8.21; Si 4.11 0.66 -7.72; Ni 0.04 3.63 8.17; Ni -2.73 2.39 -8.48; Ni 2.84 2.39 -8.48; Si -1.46 2.21 9.09; Si 2.27 -1.43 -9.11; Si 1.33 0.96 -9.41; Ni 0.73 1.49 9.55; Si -3.29 -1.43 -9.11; Ni -2.06 -1.65 9.58; Si -1.46 -3.90 9.09; Si 5.02 -0.22 8.66; Ni 0.04 5.36 -8.61; Ni -2.07 0.32 -10.04; Ni 3.51 -1.65 9.58; Si -4.23 0.96 -9.41; Ni 0.77 -2.89 -10.01; Si 1.31 -2.40 10.11; Ni 0.77 3.22 -10.01; Ni 0.72 -4.62 9.55; Ni 3.50 0.32 -10.04; Si 2.26 0.08 10.47; Si -1.38 2.50 -10.37; Si 1.32 3.71 10.11; Ni 0.05 -0.66 10.88; Si -3.31 0.08 10.47; Si -0.58 -1.20 -10.93; Si -1.38 -3.61 -10.37; Ni 0.07 1.02 -11.34; Ni -2.75 2.30 11.01; Ni 2.82 2.30 11.01; Si -0.51 1.63 11.50; Ni -2.71 -2.03 -11.35; Ni 2.86 -2.03 -11.35; Si -0.58 4.91 -10.93; Si -1.45 -2.10 11.81; Si 2.21 1.86 -11.76; Ni 0.05 5.44 10.88; Si -0.51 -4.48 11.50; Si -3.36 1.86 -11.76; Si 1.41 -0.56 -12.32; Ni 0.07 -5.09 -11.34; Si -1.45 4.01 11.81; Ni -2.01 0.16 12.40; Ni 0.71 -2.73 12.43; Ni 0.71 3.37 12.43; Ni 3.56 0.16 12.40; Si -4.16 -0.55 -12.32"}, "run_times": ["relaxations with the learned potential PET-MAD, which propose the guest's sites, 3 runs (96 to 144 atoms): 122 to 404 s each on 16 vCPUs (AMD EPYC, Intel Xeon).", "r²SCAN relaxation, 16 runs (96 to 144 atoms): 98 to 1,642 s each on 8 vCPUs (AMD EPYC).", "r²SCAN single point, with a search for lower electronic states, in the DFT code, 2 runs (96 atoms): 336 to 422 s each on 8 vCPUs (AMD EPYC).", "PBEsol stresses of the perfect crystal, for its lattice, in the DFT code (8 atoms): 54 s on 16 vCPUs (AMD EPYC).", "PBEsol single point, with a search for lower electronic states, in the DFT code, 2 runs (96 atoms): 165 to 227 s each on 8 vCPUs (AMD EPYC).", "RPBE stresses of the perfect crystal, for its lattice, in the DFT code (8 atoms): 49 s on 16 vCPUs (AMD EPYC).", "RPBE single point, with a search for lower electronic states, in the DFT code, 2 runs (96 atoms): 156 to 180 s each on 8 vCPUs (AMD EPYC).", "r²SCAN single point, with a search for lower electronic states, in the DFT code, 5 runs (144 atoms): 33 to 67 s each on one H200.", "r²SCAN single point, with a search for lower electronic states, in the DFT code, 3 runs (144 atoms): 37 to 59 s each on one H100.", "PBEsol single point, with a search for lower electronic states, in the DFT code, 3 runs (144 atoms): 18 to 30 s each on one H200.", "PBEsol single point, with a search for lower electronic states, in the DFT code, 2 runs (144 atoms): 23 to 27 s each on one H100.", "RPBE single point, with a search for lower electronic states, in the DFT code, 3 runs (144 atoms): 23 to 25 s each on one H100.", "r²SCAN single point, with a search for lower electronic states, in the DFT code (144 atoms): 649 s on 16 vCPUs (AMD EPYC).", "r²SCAN relaxation, 2 runs (144 atoms): 12 to 14 s each on one H100.", "RPBE single point, with a search for lower electronic states, in the DFT code, 2 runs (144 atoms): 23 to 28 s each on one H200."]}